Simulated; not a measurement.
{"formula": "CuAl3As2Se2", "space_group": "P-4m2", "property": "Raman spectrum", "method": {"name": "harmonic modes at Γ, from force constants, Born charges and Raman tensors by perturbation theory in r²SCAN, with Placzek's formula for a powder's areas at 532 nm and 300 K, off resonance", "program": "The DFT code, with our own scripts for the modes, their symmetries and their areas", "known_error": "In our tests on 40 insulators, half of 110 measured Raman lines were met within 1.4%, and nine in ten within 7%; the line of largest area was the one that is measured strongest in 8 of 10 crystals (whose spectra we took from memory), and no efficiency was set against a measured one."}, "notes": ["Strongest means of largest area. Widths aren't calculated, and a narrow line may stand taller.", "Only a few kinds of bond are examined in naming a mode's motion, so it may also stretch others.", "Polar modes are given at their transverse frequencies, with only the Raman area that is scattered within about 15 cm⁻¹ of those. Their longitudinal and oblique waves scatter at other frequencies, and are left out of the lines, the total and the shares.", "The remaining notes are on the crystal's structure and ground state.", "r²SCAN puts Cu's and Ag's filled d levels too high, so such a compound's gap is typically 0.6 to 1.1 eV too narrow, and can close."], "caution": "Some of these results are doubtful; see the notes after them.", "structure": {"cell": {"a": 3.972, "c": 11.271}, "sites": [["Cu", "1a", 0, 0, 0], ["Al", "1d", 0, 0, 0.5], ["Al", "2f", 0.5, 0.5, 0.2469], ["As", "2g", 0, 0.5, 0.3728], ["Se", "2g", 0, 0.5, 0.8779]], "relaxed_in": "r²SCAN", "starting_structure": "a calculated one, made by putting other elements into a structure from the Materials Project or the Crystallography Open Database and relaxing it with the learned potential PET-OMat"}, "values": {"lines_allowed_by_symmetry": 14, "strongest_line_cm-1": 135, "strongest_line_percent_of_area": 37, "strongest_line_efficiency_1e-9_per_cm_per_sr": 1100, "total_efficiency_1e-9_per_cm_per_sr": 2800, "lines": [{"frequency_cm-1": 61, "symmetry": "E", "area_percent_of_strongest": "<1", "kinetic_energy_and_motion": "Cu 43%, Se 33%, As 15%"}, {"frequency_cm-1": 83, "symmetry": "E", "area_percent_of_strongest": 10, "kinetic_energy_and_motion": "As 44%, Se 28%, Al 27%"}, {"frequency_cm-1": 101, "symmetry": "E", "area_percent_of_strongest": "<1", "kinetic_energy_and_motion": "As 51%, Al 27%, Se 21%"}, {"frequency_cm-1": 122, "symmetry": "B2", "area_percent_of_strongest": "<1", "kinetic_energy_and_motion": "Cu 62%, As 29%"}, {"frequency_cm-1": 135, "symmetry": "A1", "area_percent_of_strongest": 100, "kinetic_energy_and_motion": "Se 60%, As 25%"}, {"frequency_cm-1": 178, "symmetry": "B2", "area_percent_of_strongest": 4, "kinetic_energy_and_motion": "Se 56%, Cu 24%, As 16%; stretches Cu–Se"}, {"frequency_cm-1": 184, "symmetry": "E", "area_percent_of_strongest": 62, "kinetic_energy_and_motion": "Se 57%, Cu 41%; stretches Cu–Se"}, {"frequency_cm-1": 212, "symmetry": "A1", "area_percent_of_strongest": 26, "kinetic_energy_and_motion": "As 66%, Se 33%"}, {"frequency_cm-1": 311, "symmetry": "E", "area_percent_of_strongest": 2, "kinetic_energy_and_motion": "Al 74%, Se 26%; stretches Al–Se"}, {"frequency_cm-1": 338, "symmetry": "E", "area_percent_of_strongest": "<1", "kinetic_energy_and_motion": "Al 73%, As 27%"}, {"frequency_cm-1": 354, "symmetry": "E", "area_percent_of_strongest": 8, "kinetic_energy_and_motion": "Al 73%, As 27%"}, {"frequency_cm-1": 373, "symmetry": "B2", "area_percent_of_strongest": 4, "kinetic_energy_and_motion": "Al 78%, As 19%"}, {"frequency_cm-1": 402, "symmetry": "B2", "area_percent_of_strongest": 1, "kinetic_energy_and_motion": "Al 94%"}, {"frequency_cm-1": 404, "symmetry": "A1", "area_percent_of_strongest": 48, "kinetic_energy_and_motion": "Al 84%; stretches Al–Se"}], "optical_modes_by_where_symmetry_allows_them": {"Raman": "3A1", "Raman and infrared": "4B2 + 7E"}, "mean_electronic_permittivity": 7.59}, "ground_state": {"method": "r²SCAN", "program": "dft", "energy_above_hull_meV_per_atom": 10, "magnetic_order": "none"}, "notes_on_the_results": {"notes": ["In the vibration at 135 cm⁻¹, with the largest move of an atom taken as 0.1 Å, the first-order changes of length include +0.06 Å for Cu–Se (2.42 Å long) and −0.04 to −0.01 Å for Al–As (2.44 to 2.45 Å long).", "For the three strongest lines, the sites with at least 15% of the kinetic energy are: Se (60%) and As (25%) in the A1 line at 135 cm⁻¹; Se (57%) and Cu (41%) in the E line at 184 cm⁻¹; Al2 (84%) in the A1 line at 404 cm⁻¹. An element's sites are numbered in the structure's order.", "With a least direct gap of only 1.40 eV in r²SCAN, the Raman strengths are rough, and in our test a gap of 1.2 eV gave ZnO the wrong strongest line. They grow fast as a gap narrows, so any error in the gap shows in them, and a laser of 2.33 eV that is near the real gap, or above it, gives other strengths, by resonance.", "A separate calculation of its harmonic spectrum, by frozen waves, found no imaginary mode at its own wavevectors."]}, "run_times": {"this_property": ["r²SCAN DFPT Γ-point phonons, permittivity and Born charges with their ground state (8 atoms, 128 k-points, further k-points of its own for the field's response): 41 s on 16 vCPUs (AMD EPYC).", "r²SCAN DFPT Raman tensors and χ⁽²⁾ with their ground state (8 atoms, 72 k-points, 720-point k-mesh for the density and further k-points of its own for the field's response): 2.2 min on 16 vCPUs (AMD EPYC).", "Together these used 46 vCPU-minutes."]}}